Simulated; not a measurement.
{"formula": "LaAuO3", "space_group": "Pbcm", "property": "quasiparticle band gap", "method": {"name": "G₀W₀ from r²SCAN, without phonons or spin–orbit coupling, but for the values that name the coupling", "program": "dft", "known_error": "In our tests on 25 oxides such as SnO₂, CaO and LaAlO₃, G₀W₀ from r²SCAN missed 12 measured band gaps by 0.4 eV on average, either way, and lay 0.3 above 13 edges of absorption."}, "notes": ["For the gap with spin–orbit coupling, each band edge is moved as the coupling moves it in r²SCAN.", "Excitons absorb light below this gap: by some tens of meV in a covalent semiconductor, by up to several tenths of an eV in an oxide, and by 1 to 4 eV where molecular ions or separate groups, such as NO₂⁻ or VO₄³⁻, hold them.", "The DFT code gives the quasiparticle levels, and our own scripts extrapolate them in plane waves and k-points and interpolate them onto a denser mesh of k-points.", "Coordinates of k are in the reciprocal axes of the conventional cell."], "values": {"band_gap_eV": 3.69, "gap_type": "direct", "valence_top_at": "near k = (0, 0, 0.37)", "conduction_bottom_at": "near k = (0, 0, 0.37)", "least_direct_gap_eV": 3.69, "numerical_error_eV": 0.06, "quasiparticle_weight_at_valence_top": 0.75, "quasiparticle_weight_at_conduction_bottom": 0.77, "gap_between_the_same_states_in_r²SCAN_eV": 2.26, "gap_between_the_same_states_with_bare_exchange_eV": 11.3, "band_gap_with_spin_orbit_eV": 3.64, "least_direct_gap_with_spin_orbit_eV": 3.64}, "structure": {"cell": {"a": 4.045, "b": 13.111, "c": 5.705}, "sites": [["La", "4d", 0.235, 0.0818, 0.25], ["Au", "4d", 0.428, 0.8295, 0.25], ["O", "4c", 0.3311, 0.25, 0], ["O", "8e", 0.2438, 0.5795, 0.5061]], "relaxed_in": "r²SCAN", "starting_structure": "a measured one from the Crystallography Open Database"}, "ground_state": {"method": "r²SCAN", "program": "dft", "energy_above_hull_meV_per_atom": 0, "band_gap_eV": 2.25, "band_gap_with_spin_orbit_eV": 2.2, "magnetic_order": "none"}, "notes_on_the_results": {"notes": ["On 18 k-points, with the screening and the empty bands cut off at 100 eV, G₀W₀'s gap is an unconverged 3.64 eV. Extrapolating the mesh, from 8 and 18 points, changes that by −0.01 eV. Extrapolating the basis, by runs with harder PAW files and cutoffs of up to 260 eV on a coarser mesh, and by a remainder that is fitted to higher cutoffs in small cells, changes it by +0.05 eV. The numerical error is about ±0.06 eV, mostly from the basis."]}, "run_times": {"this_property": ["G₀W₀@r²SCAN quasiparticle energies with their ground state, 3 runs (20 atoms): from 43 s (4 k-points, 783 bands, 100 eV screening cutoff) to 77 s (4 k-points, 835 bands, 105 eV screening cutoff) on 4 vCPUs (AMD EPYC), summing to 2.9 min.", "G₀W₀@r²SCAN quasiparticle energies with their ground state, 2 runs (20 atoms): 43 s (18 k-points, 783 bands, 100 eV screening cutoff) and 58 s (4 k-points, 1,552 bands, 165 eV screening cutoff) on 16 vCPUs (AMD EPYC).", "G₀W₀@r²SCAN quasiparticle energies with their ground state (20 atoms, 4 k-points, 2,976 bands, 260 eV screening cutoff): 2.4 min on 60 vCPUs (Intel Xeon).", "r²SCAN single point with band energies, 2 runs (20 atoms, 32 k-points): 15 s (bands at 2 k-points) and 17 s (bands at 7 k-points) on 4 vCPUs (AMD EPYC).", "r²SCAN+SOC single point with band energies (20 atoms, 32 k-points, with a search for the band edges over many further k-points): 19 s on 16 vCPUs (AMD EPYC).", "Together these used 3.2 vCPU-hours."]}}